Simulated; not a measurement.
{"formula": "CoW2Cl10", "space_group": "Cc", "property": "infrared spectrum", "method": {"name": "r²SCAN+U+rVV10 (U = 2.3 eV on Co and 3 eV on W), from the harmonic vibrations at Γ and the Born charges, with those charges from Berry phases, and with the electronic permittivity in HSE06", "program": "dft", "known_error": "In our tests of r²SCAN on 200 measured infrared and Raman lines of 41 crystals, half of the frequencies were within 1.6% and nine in ten within 7%, soft ones worst, but no intensity was compared with a measurement; none of those tests was on a magnet."}, "notes": ["In our tests HSE06's electronic permittivity was 5% below the measured one in MnO, and 7 to 25% below PBEsol+U's in four oxides.", "By symmetry, the optical modes are 37A′ + 38A″, seen in both Raman and infrared spectra.", "Only a few kinds of bond are examined in naming a mode's motion, so it may also stretch others.", "The lines are at their harmonic, transverse frequencies. Stability away from Γ wasn't calculated. Intensities are areas, averaged over directions and for a mole of the formula as it's written. A relative one has the largest as 100. Brackets give the direction of the field that is absorbed. Only the main shares of the kinetic energy are given.", "The values leave out spin–orbit coupling.", "The remaining notes are on the crystal's structure and ground state.", "The magnetic orders were compared without spin–orbit coupling, which is strong on W, and can change which is lowest.", "r²SCAN+U+rVV10 can choose the wrong magnetic order, or give one to a crystal that really has none.", "With a U, an order of the d orbitals can distort a crystal far more than it really does."], "caution": "The crystal's structure or ground state is in some doubt; see the notes after the results.", "values": {"infrared_active_lines": 75, "strongest_line_cm-1": 363, "its_intensity_km_per_mol": 419, "total_intensity_km_per_mol": 1892, "highest_polar_longitudinal_frequency_cm-1": 387, "lines": [{"frequency_cm-1": 22, "symmetry": "A′ (⊥ b)", "relative_intensity": 0, "raman_active": true, "kinetic_energy": "W 49%, Cl 43%"}, {"frequency_cm-1": 22, "symmetry": "A″ (∥ b)", "relative_intensity": 0, "raman_active": true, "kinetic_energy": "W 49%, Cl 44%"}, {"frequency_cm-1": 47, "symmetry": "A″ (∥ b)", "relative_intensity": 0, "raman_active": true, "kinetic_energy": "W 56%, Cl 39%"}, {"frequency_cm-1": 50, "symmetry": "A′ (⊥ b)", "relative_intensity": 0, "raman_active": true, "kinetic_energy": "Cl 52%, W 42%"}, {"frequency_cm-1": 59, "symmetry": "A″ (∥ b)", "relative_intensity": 0, "raman_active": true, "kinetic_energy": "W 49%, Cl 45%"}, {"frequency_cm-1": 60, "symmetry": "A′ (⊥ b)", "relative_intensity": 0, "raman_active": true, "kinetic_energy": "W 55%, Cl 42%"}, {"frequency_cm-1": 65, "symmetry": "A″ (∥ b)", "relative_intensity": 0, "raman_active": true, "kinetic_energy": "W 58%, Cl 36%"}, {"frequency_cm-1": 66, "symmetry": "A′ (⊥ b)", "relative_intensity": 0, "raman_active": true, "kinetic_energy": "Cl 82%"}, {"frequency_cm-1": 73, "symmetry": "A″ (∥ b)", "relative_intensity": 0, "raman_active": true, "kinetic_energy": "Cl 99%"}, {"frequency_cm-1": 74, "symmetry": "A′ (⊥ b)", "relative_intensity": 0, "raman_active": true, "kinetic_energy": "Cl 99%"}, {"frequency_cm-1": 74, "symmetry": "A″ (∥ b)", "relative_intensity": 0, "raman_active": true, "kinetic_energy": "Cl 90%"}, {"frequency_cm-1": 92, "symmetry": "A′ (⊥ b)", "relative_intensity": 0, "raman_active": true, "kinetic_energy": "Cl 71%, W 16%"}, {"frequency_cm-1": 94, "symmetry": "A″ (∥ b)", "relative_intensity": 1, "raman_active": true, "kinetic_energy": "Cl 65%, Co 22%"}, {"frequency_cm-1": 96, "symmetry": "A′ (⊥ b)", "relative_intensity": 0, "raman_active": true, "kinetic_energy": "Cl 65%, Co 18%, W 17%"}, {"frequency_cm-1": 97, "symmetry": "A″ (∥ b)", "relative_intensity": 12, "raman_active": true, "kinetic_energy": "Cl 65%, Co 22%"}, {"frequency_cm-1": 101, "symmetry": "A′ (⊥ b)", "relative_intensity": 1, "raman_active": true, "kinetic_energy": "Cl 79%"}, {"frequency_cm-1": 103, "symmetry": "A″ (∥ b)", "relative_intensity": 0, "raman_active": true, "kinetic_energy": "Cl 63%, Co 24%"}, {"frequency_cm-1": 106, "symmetry": "A″ (∥ b)", "relative_intensity": 0, "raman_active": true, "kinetic_energy": "Cl 93%"}, {"frequency_cm-1": 107, "symmetry": "A′ (⊥ b)", "relative_intensity": 0, "raman_active": true, "kinetic_energy": "Cl 70%, W 17%"}, {"frequency_cm-1": 110, "symmetry": "A″ (∥ b)", "relative_intensity": 12, "raman_active": true, "kinetic_energy": "Cl 44%, W 29%, Co 28%"}, {"frequency_cm-1": 112, "symmetry": "A′ (⊥ b)", "relative_intensity": 0, "raman_active": true, "kinetic_energy": "Cl 41%, Co 34%, W 25%"}, {"frequency_cm-1": 118, "symmetry": "A′ (⊥ b)", "relative_intensity": 0, "raman_active": true, "kinetic_energy": "Cl 76%"}, {"frequency_cm-1": 121, "symmetry": "A″ (∥ b)", "relative_intensity": 2, "raman_active": true, "kinetic_energy": "Cl 99%"}, {"frequency_cm-1": 124, "symmetry": "A″ (∥ b)", "relative_intensity": 0, "raman_active": true, "kinetic_energy": "Cl 81%, W 17%"}, {"frequency_cm-1": 126, "symmetry": "A″ (∥ b)", "relative_intensity": 1, "raman_active": true, "kinetic_energy": "Cl 77%, W 16%"}, {"frequency_cm-1": 127, "symmetry": "A′ (⊥ b)", "relative_intensity": 0, "raman_active": true, "kinetic_energy": "Cl 82%"}, {"frequency_cm-1": 133, "symmetry": "A′ (⊥ b)", "relative_intensity": 0, "raman_active": true, "kinetic_energy": "Cl 95%"}, {"frequency_cm-1": 136, "symmetry": "A′ (⊥ b)", "relative_intensity": 0, "raman_active": true, "kinetic_energy": "Cl 73%, W 23%"}, {"frequency_cm-1": 138, "symmetry": "A″ (∥ b)", "relative_intensity": 9, "raman_active": true, "kinetic_energy": "Cl 73%, W 23%"}, {"frequency_cm-1": 138, "symmetry": "A′ (⊥ b)", "relative_intensity": 0, "raman_active": true, "kinetic_energy": "Cl 46%, Co 36%, W 19%"}, {"frequency_cm-1": 141, "symmetry": "A″ (∥ b)", "relative_intensity": 0, "raman_active": true, "kinetic_energy": "Cl 51%, Co 32%, W 17%"}, {"frequency_cm-1": 148, "symmetry": "A′ (⊥ b)", "relative_intensity": 2, "raman_active": true, "kinetic_energy": "Cl 75%, W 21%"}, {"frequency_cm-1": 150, "symmetry": "A″ (∥ b)", "relative_intensity": 4, "raman_active": true, "kinetic_energy": "Cl 83%"}, {"frequency_cm-1": 150, "symmetry": "A″ (∥ b)", "relative_intensity": 2, "raman_active": true, "kinetic_energy": "Cl 75%, W 18%"}, {"frequency_cm-1": 151, "symmetry": "A′ (⊥ b)", "relative_intensity": 0, "raman_active": true, "kinetic_energy": "Cl 85%"}, {"frequency_cm-1": 165, "symmetry": "A′ (⊥ b)", "relative_intensity": 10, "raman_active": true, "kinetic_energy": "Cl 78%, W 21%"}, {"frequency_cm-1": 166, "symmetry": "A″ (∥ b)", "relative_intensity": 0, "raman_active": true, "kinetic_energy": "Cl 79%, W 19%"}, {"frequency_cm-1": 176, "symmetry": "A′ (⊥ b)", "relative_intensity": 0, "raman_active": true, "kinetic_energy": "Cl 87%"}, {"frequency_cm-1": 177, "symmetry": "A″ (∥ b)", "relative_intensity": 5, "raman_active": true, "kinetic_energy": "Cl 85%"}, {"frequency_cm-1": 190, "symmetry": "A″ (∥ b)", "relative_intensity": 0, "raman_active": true, "kinetic_energy": "Cl 96%"}, {"frequency_cm-1": 192, "symmetry": "A″ (∥ b)", "relative_intensity": 0, "raman_active": true, "kinetic_energy": "Cl 99%"}, {"frequency_cm-1": 192, "symmetry": "A′ (⊥ b)", "relative_intensity": 0, "raman_active": true, "kinetic_energy": "Cl 97%"}, {"frequency_cm-1": 197, "symmetry": "A′ (⊥ b)", "relative_intensity": 0, "raman_active": true, "kinetic_energy": "Cl 99%"}, {"frequency_cm-1": 207, "symmetry": "A″ (∥ b)", "relative_intensity": 25, "raman_active": true, "kinetic_energy": "Cl 85%", "motion": "stretches Co–Cl"}, {"frequency_cm-1": 210, "symmetry": "A′ (⊥ b)", "relative_intensity": 2, "raman_active": true, "kinetic_energy": "Cl 84%", "motion": "stretches Co–Cl"}, {"frequency_cm-1": 236, "symmetry": "A′ (⊥ b)", "relative_intensity": 0, "raman_active": true, "kinetic_energy": "Cl 90%", "motion": "stretches W–Cl"}, {"frequency_cm-1": 236, "symmetry": "A″ (∥ b)", "relative_intensity": 0, "raman_active": true, "kinetic_energy": "Cl 90%", "motion": "stretches W–Cl"}, {"frequency_cm-1": 245, "symmetry": "A′ (⊥ b)", "relative_intensity": 19, "raman_active": true, "kinetic_energy": "Cl 70%, Co 27%", "motion": "stretches Co–Cl"}, {"frequency_cm-1": 246, "symmetry": "A″ (∥ b)", "relative_intensity": 0, "raman_active": true, "kinetic_energy": "Cl 71%, Co 27%", "motion": "stretches Co–Cl"}, {"frequency_cm-1": 247, "symmetry": "A″ (∥ b)", "relative_intensity": 41, "raman_active": true, "kinetic_energy": "Cl 89%", "motion": "stretches W–Cl"}, {"frequency_cm-1": 247, "symmetry": "A′ (⊥ b)", "relative_intensity": 0, "raman_active": true, "kinetic_energy": "Cl 89%", "motion": "stretches W–Cl"}, {"frequency_cm-1": 252, "symmetry": "A′ (⊥ b)", "relative_intensity": 47, "raman_active": true, "kinetic_energy": "Cl 65%, Co 32%", "motion": "stretches Co–Cl"}, {"frequency_cm-1": 256, "symmetry": "A″ (∥ b)", "relative_intensity": 2, "raman_active": true, "kinetic_energy": "Cl 78%, Co 20%", "motion": "stretches Co–Cl"}, {"frequency_cm-1": 258, "symmetry": "A″ (∥ b)", "relative_intensity": 7, "raman_active": true, "kinetic_energy": "Cl 78%, Co 21%", "motion": "stretches Co–Cl"}, {"frequency_cm-1": 260, "symmetry": "A′ (⊥ b)", "relative_intensity": 1, "raman_active": true, "kinetic_energy": "Cl 89%", "motion": "stretches Co–Cl"}, {"frequency_cm-1": 273, "symmetry": "A″ (∥ b)", "relative_intensity": 0, "raman_active": true, "kinetic_energy": "Cl 92%", "motion": "stretches W–Cl"}, {"frequency_cm-1": 273, "symmetry": "A′ (⊥ b)", "relative_intensity": 14, "raman_active": true, "kinetic_energy": "Cl 90%", "motion": "stretches W–Cl"}, {"frequency_cm-1": 275, "symmetry": "A″ (∥ b)", "relative_intensity": 28, "raman_active": true, "kinetic_energy": "Cl 94%", "motion": "stretches W–Cl"}, {"frequency_cm-1": 280, "symmetry": "A′ (⊥ b)", "relative_intensity": 0, "raman_active": true, "kinetic_energy": "Cl 94%", "motion": "stretches W–Cl"}, {"frequency_cm-1": 287, "symmetry": "A′ (⊥ b)", "relative_intensity": 0, "raman_active": true, "kinetic_energy": "Cl 94%", "motion": "stretches W–Cl"}, {"frequency_cm-1": 287, "symmetry": "A″ (∥ b)", "relative_intensity": 11, "raman_active": true, "kinetic_energy": "Cl 97%", "motion": "stretches W–Cl"}, {"frequency_cm-1": 290, "symmetry": "A′ (⊥ b)", "relative_intensity": 17, "raman_active": true, "kinetic_energy": "Cl 78%, W 19%", "motion": "stretches W–Cl"}, {"frequency_cm-1": 298, "symmetry": "A′ (⊥ b)", "relative_intensity": 6, "raman_active": true, "kinetic_energy": "Cl 81%", "motion": "stretches W–Cl"}, {"frequency_cm-1": 299, "symmetry": "A″ (∥ b)", "relative_intensity": 0, "raman_active": true, "kinetic_energy": "Cl 79%, W 17%", "motion": "stretches W–Cl"}, {"frequency_cm-1": 301, "symmetry": "A″ (∥ b)", "relative_intensity": 0, "raman_active": true, "kinetic_energy": "Cl 82%", "motion": "stretches W–Cl"}, {"frequency_cm-1": 306, "symmetry": "A′ (⊥ b)", "relative_intensity": 0, "raman_active": true, "kinetic_energy": "Cl 96%", "motion": "stretches W–Cl"}, {"frequency_cm-1": 306, "symmetry": "A″ (∥ b)", "relative_intensity": 8, "raman_active": true, "kinetic_energy": "Cl 94%", "motion": "stretches W–Cl"}, {"frequency_cm-1": 327, "symmetry": "A′ (⊥ b)", "relative_intensity": 30, "raman_active": true, "kinetic_energy": "Cl 87%", "motion": "stretches W–Cl"}, {"frequency_cm-1": 332, "symmetry": "A′ (⊥ b)", "relative_intensity": 0, "raman_active": true, "kinetic_energy": "Cl 87%", "motion": "stretches W–Cl"}, {"frequency_cm-1": 332, "symmetry": "A″ (∥ b)", "relative_intensity": 0, "raman_active": true, "kinetic_energy": "Cl 83%", "motion": "stretches W–Cl"}, {"frequency_cm-1": 337, "symmetry": "A″ (∥ b)", "relative_intensity": 25, "raman_active": true, "kinetic_energy": "Cl 84%", "motion": "stretches W–Cl"}, {"frequency_cm-1": 363, "symmetry": "A′ (⊥ b)", "relative_intensity": 100, "raman_active": true, "kinetic_energy": "Cl 79%, W 21%", "motion": "stretches W–Cl"}, {"frequency_cm-1": 379, "symmetry": "A″ (∥ b)", "relative_intensity": 0, "raman_active": true, "kinetic_energy": "Cl 77%, W 22%", "motion": "stretches W–Cl"}, {"frequency_cm-1": 385, "symmetry": "A″ (∥ b)", "relative_intensity": 0, "raman_active": true, "kinetic_energy": "Cl 100%", "motion": "stretches W–Cl"}, {"frequency_cm-1": 387, "symmetry": "A′ (⊥ b)", "relative_intensity": 0, "raman_active": true, "kinetic_energy": "Cl 100%", "motion": "stretches W–Cl"}]}, "structure": {"cell": {"a": 6.169, "b": 17.815, "c": 11.764, "beta": 101.45}, "sites": [["Co", "4a", 0, 0.0404, 0], ["W", "4a", 0.0034, 0.2452, 0.0012], ["W", "4a", 0.0045, 0.4516, 0.0019], ["Cl", "4a", 0.1123, 0.1524, 0.8833], ["Cl", "4a", 0.1165, 0.3452, 0.8838], ["Cl", "4a", 0.1359, 0.0466, 0.3784], ["Cl", "4a", 0.1365, 0.4533, 0.3837], ["Cl", "4a", 0.1605, 0.2486, 0.388], ["Cl", "4a", 0.3468, 0.2506, 0.1142], ["Cl", "4a", 0.3669, 0.045, 0.1197], ["Cl", "4a", 0.3739, 0.4533, 0.1253], ["Cl", "4a", 0.3921, 0.1549, 0.6192], ["Cl", "4a", 0.3931, 0.3473, 0.619]], "relaxed_in": "r²SCAN+U+rVV10 (U = 2.3 eV on Co and 3 eV on W)", "starting_structure": "a calculated one from the Materials Project"}, "ground_state": {"method": "r²SCAN+U+rVV10", "program": "dft", "energy_above_hull_meV_per_atom": 18, "magnetic_order": "ferrimagnetic", "kind_of_order_is_decided_in_this_method": false}, "notes_on_the_results": {"notes": ["The Born charges, as means over directions and each element's atoms, are 2.14 for Co, 3.68 for W and −0.95 for Cl. A line's dipole needn't follow from the mean Born charges, since their principal values run from 1.28 to 2.75 for Co, from 1.63 to 5.66 for W and from −2.20 to −0.22 for Cl.", "The remaining notes are on the crystal's structure and ground state.", "The crystal's relaxation moved far from the starting structure.", "The crystal's structure is within 0.1 Å of space group C2/c.", "The crystal's relaxation began in space group C2/c with 26 atoms in the primitive cell, and didn't keep that symmetry.", "The magnetic order is undecided, since the lowest states are too close to rank with confidence.", "A U works against bonds between atoms of Mo or W, and favours moments in their place. In this crystal, atoms of Mo or W have moments, and their polyhedra share edges or faces. Not all such neighbours really bond. But if these do, their moments, their couplings and the gap may be false, and a form with shorter bonds may be more stable.", "The gap in r²SCAN+U+rVV10 may be too narrow, but a U on Mo or W can also open a gap in a crystal that is really a metal."]}, "run_times": {"this_property": ["r²SCAN+U+rVV10 finite-difference Γ-point phonons with their ground state (26 atoms, 72 k-points, spin-polarised): 1.8 h on 16 vCPUs (AMD EPYC).", "r²SCAN+U+rVV10 single point with Berry-phase polarisation, 79 runs (26 atoms, 144 k-points, spin-polarised): 1.7 to 7.3 min each on 16 vCPUs, summing to 5.3 h.", "HSE06 single point (26 atoms, 16 k-points, spin-polarised): 39 min on 16 vCPUs (Intel Xeon).", "HSE06 DFPT permittivity and Born charges with their ground state (26 atoms, 16 k-points, further k-points of its own for the field's response, spin-polarised): 35 min on 32 vCPUs (AMD EPYC).", "Together these used 142 vCPU-hours."]}}